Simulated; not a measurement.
{"material": "amorphous SiO₂/largely crystalline HfO₂ with an oxide layer of 50% Gd and 50% Zr", "family": "dipole layers between amorphous silica and largely crystalline hafnia", "design": {"dopant": "Gd", "codopant": "Zr", "share": 50}, "added_cations_1e14_per_cm2": {"Gd": 3.63, "Zr": 3.63}, "method": "Learned potentials made this structure. NEP89 quenched the two films, and PET-MAD relaxed them, and then, with every mass set to 25 u, melted the middle of the stack at 5000 K, held it at 3200 K for 4.5 ps, cooled it to 1400 K in 9 ps and then to 100 K, and relaxed it. r²SCAN in VASP at 420 eV (PAW, Γ point, dipole correction) then relaxed it for up to 12 steps, towards 0.12 eV/Å. Atoms tagged 0 stayed where the potentials put them, and those tagged 2 moved as one body. A threshold shift is the vacuum step of a blank, which is the same stack with a layer of HfO₂, less this stack's. The learned potential is poor for open 4f shells, so it melted Y in place of Gd, and only the DFT relaxation tells the two apart. There Gd is trivalent, with its 4f electrons held in the core, so their levels are left out of the gap. Our DFT code has no PAW file of Eu, Gd or Yb with 4f in the core, so VASP calculated these cells. The undoped ones are our DFT code's.", "check_against_measurements": "This method missed its check: for six elements, differences between mean shifts were 0.32 V off, where 0.25 was allowed and predicting no change gives 0.44. That supports a large change's direction, and not its size. The other quantities are unchecked. Measured with Gd alone, in other stacks: about −0.35 V from a cap of unknown dose, though +0.11 V without the gate's silicon overlayer (Caraveo-Frescas et al., Applied Physics Letters, 2012). No measured shift was compared for Zr.", "limits": "There is no silicon channel, gate metal or fixed charge, and the layer was put at the interface by hand. The potentials have no explicit long-range electrostatics. PET-MAD's energies favour large dipoles more than r²SCAN's do, so it probably exaggerates differences between layers. The slab's free faces can set its gap. The melt's height is fixed by an assumed volume for each oxide, which the added thickness mostly repeats.", "note": "This is one small glass. Its step scatters from glass to glass by 0.6 to 1.2 V, depending on the layer, so only the mean of many is a prediction. A state's shares are of its weight inside VASP's PAW spheres, and another division would give other shares.", "zero_of_the_shifts": "The blank only adds HfO₂ to HfO₂, which should shift nothing, yet its vacuum step lies 0.26 ± 0.05 V from that of the stack with no layer, for an unknown cause. So the zero of these shifts is unsure by about that much, and those from the blank were mostly more negative than the measured ones. This layer's mean shift is negative from the blank and positive from the stack with no layer, so the calculation doesn't show which way it moves a threshold.", "threshold_shift_of_all_cells_V": {"mean": -0.202, "standard_error": 0.063, "cells": 128, "mean_from_the_stack_with_no_layer": 0.063}, "r2SCAN": {"vacuum_step_hafnia_less_silica_eV": -1.889, "slab_gap_eV": 3.994, "highest_filled_state_shares": {"O": 0.97, "Si": 0.01, "Hf": 0.0, "Gd": 0.03, "Zr": 0.0}, "lowest_empty_state_shares": {"O": 0.15, "Si": 0.0, "Hf": 0.85, "Gd": 0.0, "Zr": 0.0}, "threshold_shift_V": 0.369, "largest_force_left_eV_per_angstrom": 0.08, "dopants": {"Gd": {"effective_coordination_number": 5.49, "oxygen_bond_angstrom": 2.307, "share_of_its_oxygens_on_Si": 0.5, "share_of_its_oxygens_on_Hf": 0.45}, "Zr": {"effective_coordination_number": 4.75, "oxygen_bond_angstrom": 2.043, "share_of_its_oxygens_on_Si": 0.53, "share_of_its_oxygens_on_Hf": 0.18}}, "Si_O_Si_bridges": 38, "oxygens_on_one_Si": 20, "O_O_bonds": 0}, "structure_from_the_learned_potentials": {"cell_angstrom": [10.5, 10.5, 30.0], "elements": "O Si O Si O O O Si O O Si Si O O Si Si O Si O Si O O O O O O Si O O Si Si O Si O O O O O O O O O Si O Si Si Si Si O O O O O O O O Si Si O O O O Si Si O O Si O O O O Si O O Hf O Hf O O O O O O O Hf Hf O Hf O O O O O O O O O O O Hf O Hf O O O Hf Hf O Hf O Hf O O O O Hf O O O O O Hf Hf Hf O Hf O Hf O O O O O Hf Hf O Hf Hf Hf O Hf O Hf O O O Gd Gd Gd O O O O O Zr Gd Zr O O O Zr O Zr O O O", "tags": "1001101011100111000101100011100111001000000110010111100010001011001111101211211111111112221221112222222121112221222121212221111122212112222111221111111111111111111111", "positions_angstrom": [[5.887, 2.099, 12.61], [8.084, 5.656, 6.912], [2.458, 1.23, 8.109], [3.125, 4.375, 16.361], [3.964, 6.018, 10.222], [4.621, 7.228, 5.818], [2.45, 2.906, 10.212], [8.967, 0.831, 7.497], [3.982, 7.046, 12.542], [7.164, 10.097, 11.134], [2.262, 1.675, 11.296], [7.81, 8.662, 7.114], [7.625, 8.585, 8.747], [8.265, 6.529, 10.882], [2.978, 6.266, 11.53], [6.577, 9.161, 9.895], [8.011, 5.58, 8.541], [2.859, 3.557, 6.08], [8.404, 7.239, 6.586], [6.616, 6.29, 17.562], [5.014, 1.647, 7.555], [8.554, 0.46, 13.419], [8.903, 5.374, 13.144], [6.356, 9.006, 6.482], [0.539, 3.223, 8.277], [4.599, 8.04, 8.281], [6.805, 2.692, 11.357], [9.64, 4.374, 10.499], [5.758, 8.062, 10.756], [5.016, 5.669, 6.232], [3.93, 6.607, 8.707], [8.262, 1.928, 11.372], [1.23, 7.393, 9.516], [2.197, 5.056, 12.186], [9.648, 1.973, 6.548], [4.716, 5.544, 7.81], [10.22, 3.2, 14.316], [10.43, 6.488, 9.265], [6.643, 5.344, 6.148], [5.637, 10.237, 9.071], [2.336, 6.854, 8.465], [2.965, 3.714, 7.691], [6.07, 1.26, 8.702], [6.937, 4.286, 11.568], [10.234, 10.056, 16.94], [10.417, 3.417, 6.758], [4.815, 8.59, 6.752], [5.454, 7.685, 12.336], [9.85, 0.458, 8.791], [9.682, 9.981, 11.199], [8.592, 9.71, 17.047], [1.605, 2.25, 12.652], [1.81, 7.292, 11.019], [3.967, 4.629, 5.485], [7.546, 1.38, 8.055], [0.984, 8.976, 9.357], [8.458, 0.342, 11.812], [3.644, 0.997, 6.967], [3.87, 9.921, 6.536], [9.304, 4.615, 6.528], [3.546, 0.74, 11.565], [1.226, 3.705, 5.776], [9.108, 5.683, 9.756], [7.673, 5.655, 12.107], [8.76, 9.914, 6.709], [3.258, 1.998, 5.72], [0.18, 10.236, 9.942], [10.443, 0.796, 15.929], [6.038, 2.275, 9.98], [6.547, 6.58, 12.834], [2.568, 5.896, 16.488], [2.073, 2.758, 8.643], [10.42, 2.424, 18.861], [3.274, 9.078, 22.694], [6.731, 0.278, 17.206], [8.49, 7.678, 20.87], [1.522, 7.964, 22.979], [1.497, 7.676, 20.906], [4.948, 10.353, 20.478], [3.307, 2.34, 18.944], [10.372, 7.636, 18.912], [8.586, 5.124, 20.427], [5.144, 2.397, 20.779], [1.918, 3.393, 16.927], [3.262, 0.986, 20.398], [3.318, 6.256, 20.387], [8.628, 10.365, 20.539], [10.273, 0.051, 24.082], [8.521, 4.149, 24.508], [5.02, 4.148, 24.515], [2.945, 7.588, 18.865], [8.524, 1.343, 24.457], [1.525, 9.403, 24.506], [5.079, 7.622, 20.659], [6.62, 4.888, 18.531], [1.519, 5.11, 20.631], [10.272, 9.078, 22.693], [8.521, 9.4, 24.508], [5.022, 6.591, 24.458], [3.274, 5.298, 24.084], [10.269, 1.301, 22.497], [3.274, 0.048, 24.085], [1.519, 6.592, 24.451], [8.453, 2.359, 20.757], [1.518, 1.344, 24.454], [10.257, 1.169, 20.41], [10.335, 6.188, 20.404], [0.152, 5.14, 18.478], [6.773, 0.049, 24.084], [3.275, 3.829, 22.693], [8.521, 2.713, 22.982], [1.43, 10.417, 20.717], [6.768, 3.83, 22.694], [3.274, 1.302, 22.502], [5.023, 9.399, 24.511], [1.592, 3.615, 19.074], [6.767, 6.552, 22.502], [3.916, 1.236, 14.483], [6.77, 9.08, 22.692], [1.529, 2.44, 20.846], [10.272, 6.551, 22.498], [8.521, 7.964, 22.982], [6.771, 5.298, 24.086], [1.502, 8.984, 19.314], [3.292, 4.851, 18.907], [8.638, 8.85, 19.197], [7.664, 7.089, 18.574], [4.719, 8.853, 18.825], [1.525, 4.15, 24.508], [3.274, 6.552, 22.5], [5.026, 1.342, 24.46], [5.114, 9.836, 17.089], [8.524, 6.59, 24.452], [4.912, 3.646, 19.066], [6.845, 6.204, 20.423], [10.273, 3.827, 22.693], [5.022, 7.962, 22.983], [1.524, 2.713, 22.98], [10.273, 5.298, 24.081], [8.719, 3.365, 16.551], [6.735, 0.885, 20.447], [3.073, 10.114, 18.814], [5.021, 2.711, 22.985], [6.771, 1.304, 22.5], [5.117, 5.079, 20.579], [6.779, 9.647, 19.037], [0.288, 4.141, 12.271], [8.6, 3.59, 18.728], [5.371, 2.987, 14.839], [6.768, 1.319, 15.551], [3.251, 3.865, 14.81], [10.159, 6.152, 15.708], [7.467, 3.454, 14.287], [10.379, 10.265, 18.629], [4.825, 0.404, 12.978], [1.741, 2.21, 14.895], [0.836, 6.64, 17.083], [7.171, 5.928, 16.115], [1.203, 0.784, 10.525], [5.462, 9.042, 13.211], [8.658, 4.908, 15.191], [4.642, 3.896, 16.892], [8.696, 1.914, 14.852], [5.284, 7.118, 17.793], [6.659, 1.859, 18.579], [0.77, 8.796, 16.812]]}, "structure_after_r2SCAN": {"cell_angstrom": [10.5, 10.5, 30.0], "elements": "O Si O Si O O O Si O O Si Si O O Si Si O Si O Si O O O O O O Si O O Si Si O Si O O O O O O O O O Si O Si Si Si Si O O O O O O O O Si Si O O O O Si Si O O Si O O O O Si O O Hf O Hf O O O O O O O Hf Hf O Hf O O O O O O O O O O O Hf O Hf O O O Hf Hf O Hf O Hf O O O O Hf O O O O O Hf Hf Hf O Hf O Hf O O O O O Hf Hf O Hf Hf Hf O Hf O Hf O O O Gd Gd Gd O O O O O Zr Gd Zr O O O Zr O Zr O O O", "tags": "1001101011100111000101100011100111001000000110010111100010001011001111101211211111111112221221112222222121112221222121212221111122212112222111221111111111111111111111", "positions_angstrom": [[6.066, 1.974, 12.6], [8.084, 5.656, 6.912], [2.458, 1.23, 8.109], [3.516, 4.178, 16.424], [3.976, 6.008, 10.214], [4.621, 7.228, 5.818], [2.433, 2.861, 10.218], [8.967, 0.831, 7.497], [4.026, 7.028, 12.538], [7.12, 10.096, 11.16], [2.35, 1.577, 11.26], [7.81, 8.662, 7.114], [7.625, 8.585, 8.747], [8.314, 6.484, 10.905], [3.01, 6.26, 11.529], [6.569, 9.144, 9.888], [8.011, 5.58, 8.541], [2.859, 3.557, 6.08], [8.404, 7.239, 6.586], [7.0, 6.09, 17.588], [5.014, 1.647, 7.555], [8.694, 0.373, 13.378], [9.022, 5.283, 13.141], [6.356, 9.006, 6.482], [0.539, 3.223, 8.277], [4.599, 8.04, 8.281], [6.921, 2.627, 11.337], [9.661, 4.331, 10.45], [5.797, 8.017, 10.754], [5.016, 5.669, 6.232], [3.93, 6.607, 8.707], [8.371, 1.846, 11.301], [1.231, 7.391, 9.516], [2.244, 5.042, 12.192], [9.648, 1.973, 6.548], [4.716, 5.544, 7.81], [10.484, 3.069, 14.313], [10.43, 6.488, 9.265], [6.643, 5.344, 6.148], [5.637, 10.237, 9.071], [2.336, 6.854, 8.465], [2.965, 3.714, 7.691], [6.07, 1.26, 8.702], [7.045, 4.206, 11.602], [10.614, 9.832, 16.961], [10.417, 3.417, 6.758], [4.815, 8.59, 6.752], [5.529, 7.596, 12.337], [9.85, 0.458, 8.791], [9.639, 9.842, 11.127], [8.984, 9.456, 17.095], [1.846, 2.159, 12.672], [1.832, 7.278, 11.015], [3.967, 4.629, 5.485], [7.546, 1.38, 8.055], [0.984, 8.976, 9.357], [8.494, 0.269, 11.785], [3.644, 0.997, 6.967], [3.87, 9.921, 6.536], [9.304, 4.615, 6.528], [3.645, 0.633, 11.408], [1.226, 3.705, 5.776], [9.123, 5.659, 9.744], [7.769, 5.582, 12.131], [8.76, 9.914, 6.709], [3.258, 1.998, 5.72], [0.17, 10.217, 9.932], [10.762, 0.582, 15.942], [6.077, 2.26, 9.991], [6.602, 6.476, 12.831], [2.965, 5.698, 16.553], [2.073, 2.758, 8.643], [10.864, 2.195, 18.904], [3.722, 8.789, 22.705], [7.151, 0.038, 17.266], [8.931, 7.432, 20.892], [1.97, 7.675, 22.99], [1.91, 7.418, 20.927], [5.364, 10.117, 20.5], [3.734, 2.12, 18.998], [10.785, 7.41, 18.942], [9.005, 4.905, 20.432], [5.59, 2.144, 20.807], [2.32, 3.192, 17.001], [3.673, 0.74, 20.419], [3.749, 6.01, 20.41], [9.061, 10.12, 20.556], [10.721, -0.238, 24.093], [8.969, 3.859, 24.519], [5.468, 3.859, 24.527], [3.382, 7.377, 18.94], [8.972, 1.053, 24.468], [1.972, 9.113, 24.517], [5.53, 7.371, 20.69], [6.995, 4.69, 18.55], [1.947, 4.865, 20.657], [10.72, 8.789, 22.704], [8.969, 9.111, 24.519], [5.47, 6.302, 24.47], [3.722, 5.009, 24.095], [10.717, 1.012, 22.509], [3.722, -0.242, 24.096], [1.967, 6.303, 24.462], [8.907, 2.096, 20.805], [1.966, 1.055, 24.466], [10.682, 0.922, 20.43], [10.762, 5.946, 20.419], [0.58, 4.922, 18.518], [7.22, -0.24, 24.096], [3.723, 3.539, 22.704], [8.968, 2.424, 22.993], [1.841, 10.163, 20.753], [7.216, 3.54, 22.706], [3.722, 1.012, 22.513], [5.471, 9.11, 24.523], [2.018, 3.385, 19.116], [7.215, 6.263, 22.514], [4.164, 1.047, 14.392], [7.218, 8.791, 22.703], [1.967, 2.179, 20.874], [10.72, 6.261, 22.509], [8.969, 7.674, 22.993], [7.219, 5.008, 24.097], [1.916, 8.749, 19.359], [3.722, 4.62, 18.948], [9.047, 8.606, 19.231], [8.064, 6.871, 18.604], [5.127, 8.64, 18.864], [1.973, 3.861, 24.519], [3.721, 6.262, 22.512], [5.474, 1.053, 24.472], [5.495, 9.68, 17.179], [8.972, 6.3, 24.463], [5.329, 3.417, 19.101], [7.261, 5.964, 20.444], [10.721, 3.537, 22.704], [5.47, 7.672, 22.994], [1.972, 2.423, 22.992], [10.721, 5.009, 24.092], [9.064, 3.192, 16.548], [7.163, 0.63, 20.473], [3.47, 9.887, 18.862], [5.469, 2.422, 22.996], [7.219, 1.014, 22.512], [5.546, 4.832, 20.609], [7.196, 9.416, 19.083], [0.4, 3.986, 12.188], [9.006, 3.354, 18.739], [5.699, 2.743, 14.854], [7.15, 1.135, 15.666], [3.603, 3.696, 14.862], [10.546, 5.905, 15.714], [7.789, 3.241, 14.282], [10.801, 10.038, 18.646], [4.968, 0.271, 12.805], [2.054, 2.063, 14.893], [1.214, 6.433, 17.091], [7.544, 5.744, 16.133], [1.153, 0.754, 10.616], [5.6, 8.947, 13.218], [9.004, 4.723, 15.173], [5.022, 3.673, 16.945], [9.005, 1.733, 14.871], [5.685, 6.941, 17.823], [7.125, 1.619, 18.628], [1.146, 8.572, 16.814]]}, "run_times": ["melt and quench of 2 cells with the learned potential PET-MAD, 64 runs (166 atoms): 2,068 to 4,930 s each on 4 vCPUs (AMD EPYC, Intel Xeon).", "r²SCAN relaxation in VASP, 128 runs (166 atoms): 1,004 to 11,550 s each on 16 vCPUs (AMD EPYC, Intel Xeon).", "HSE06 single point in VASP, 4 runs (166 atoms): 1,607 to 2,056 s each on 16 vCPUs (AMD EPYC, Intel Xeon)."]}